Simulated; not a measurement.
{"formula": "Tl2(PF6)Cl", "space_group": "R-3m", "property": "orbital make-up of the electronic states", "method": {"name": "r²SCAN, with Löwdin's projections of the states", "program": "our DFT code", "known_error": "In our tests on 61 crystals, our DFT code and VASP agreed within 0.05 eV on a centre and 1 point on a share nine times in ten, but another choice of orbitals often changes a share by 10 to 60% of itself, and typically moves a centre by 0.1 eV, or by 0.3 for an early metal's d and 0.7 for a metal's p."}, "notes": ["Our DFT code projects the states on free atoms' orbitals, made orthogonal by Löwdin's method, and our own script averages over energy, so counts and shares are approximate.", "A shell's centre is the mean energy of the middle 80% of its filled states, over all its element's atoms, and its marks are the means around their 10% and 90% points. Its count includes its share of the bonds, so a formally empty shell has one too.", "What a shell has below the lowest energy that is counted, as in the 2s bands of N, O and F, is left out, so its count can be short.", "Energies are from the valence-band top, and states are counted down to −12 eV, or −17 for Tl 6s. A shell may have gaps between its marks, so its centre is a mean and needn't be a level. Weight in a distant band can pull a mark far out, and the centre too.", "The shares of the highest filled and the lowest empty state are means over any states that are degenerate with them. Those within 0.3 eV can differ, since a flatter band nearby can outweigh that state.", "The rest of the states lies in shells that aren't named, such as most elements' outer s, or in no orbital, as between the atoms.", "These states are calculated without spin–orbit coupling, which would split Tl 6p.", "The remaining notes are on the crystal's structure and ground state.", "Without spin–orbit coupling, the gap in r²SCAN of a halide of Tl or Pb is typically about 10% too narrow.", "With spin–orbit coupling a gap in r²SCAN is usually too narrow, so it needn't be nearer the real one than the gap without."], "structure": {"cell": {"a": 5.089, "c": 49.968}, "sites": [["Tl", "6c", 0, 0, 0.1153], ["Tl", "6c", 0, 0, 0.2823], ["P", "3a", 0, 0, 0], ["P", "3b", 0, 0, 0.5], ["Cl", "6c", 0, 0, 0.4161], ["F", "18h", 0.1495, 0.8505, 0.0187], ["F", "18h", 0.1497, 0.8503, 0.4813]], "relaxed_in": "r²SCAN", "starting_structure": "a calculated one from the Alexandria database"}, "values": {"filled_shells": {"Tl 6s": {"electrons_per_atom": 1.9, "centre_eV": -2.81, "lower_mark_eV": -4.9, "upper_mark_eV": -0.5}, "Tl 6p": {"electrons_per_atom": 0.4, "centre_eV": -2.71, "lower_mark_eV": -6.5, "upper_mark_eV": -0.5}, "P 3p": {"electrons_per_atom": 0.8, "centre_eV": -7.8, "lower_mark_eV": -8.0, "upper_mark_eV": -7.5}, "Cl 3p": {"electrons_per_atom": 5.5, "centre_eV": -0.8, "lower_mark_eV": -2.2, "upper_mark_eV": -0.2}, "F 2p": {"electrons_per_atom": 5.5, "centre_eV": -4.75, "lower_mark_eV": -8.0, "upper_mark_eV": -2.7}}, "shares_within_0.3_eV_of_the_valence_band_top_percent": {"Cl 3p": 72, "Tl 6s": 22, "Tl 6p": 3, "F 2p": 2, "the rest": 1}, "shares_within_0.3_eV_of_the_conduction_band_bottom_percent": {"Tl 6p": 84, "F 2p": 2, "Tl 6s": 2, "Cl 3p": 1, "the rest": 11}, "shares_of_the_highest_filled_state_percent": {"Cl 3p": 65, "Tl 6s": 28, "F 2p": 4, "Tl 6p": 3}, "shares_of_the_lowest_empty_state_percent": {"Tl 6p": 86, "Tl 6s": 2, "the rest": 11}}, "ground_state": {"method": "r²SCAN", "program": "our DFT code", "energy_above_hull_meV_per_atom": 29, "magnetic_order": "none"}, "run_times": {"this_property": ["Our DFT code, r²SCAN single point with density of states (20 atoms, 6×6×6 k-mesh, 13×13×13 k-mesh for the density of states): 95 s on 16 vCPUs (Intel Xeon)."]}}